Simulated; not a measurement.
{"material": "A free film of polar orthorhombic (Pca2₁) Hf0.5Zr0.5O2 with (100) faces, 6 layers of cations thick, in a 1×2 cell, at its crystal's own lattice, bare, doped with 1 × (2 Y for Hf and 1 O vacancy) in the cell", "series": ["A free film of Hf0.5Zr0.5O2, 6 layers of cations thick, with 4 in each, at its crystal's own lattice, doped with 1 × (2 Y for Hf and 1 O vacancy) in the cell. What changes is the phase and its face.", "A free film of a compound in the phase polar orthorhombic (Pca2₁) with (100) faces, 6 layers of cations thick, in a 1×2 cell, at its crystal's own lattice, bare, doped with 1 × (2 Y for the host's cation and 1 O vacancy) in the cell. What changes is the compound.", "A free film of polar orthorhombic (Pca2₁) Hf0.5Zr0.5O2 with (100) faces, 6 layers of cations thick, in a 1×2 cell, at its crystal's own lattice, bare, doped with 1 × (a dopant's neutral group) in the cell. What changes is the dopant."], "method": "Plane-wave PAW DFT in VASP 6.6.1, with static nuclei and a 600 eV cutoff, on a neutral periodic film of Zr12Hf10Y2O47 with 14 Å of vacuum and a dipole correction. It was cut from the crystal's r²SCAN+rVV10 structure (indexed on a cell of 5.248, 5.039 and 5.061 Å at 90.0°, 90.2° and 90.0°), with a face of 5.039 × 10.123 Å at 90.0°. Hf and Zr fill alternate planes, which cross the film. Energies are on a 2×1 k-mesh that is shifted off Γ. Levels are on a 2×1 one with Γ, which can miss a band's edge, and so are HSE06's energies, as differences from r²SCAN+rVV10's. One-shot HSE06 is HSE06's energy and levels on r²SCAN+rVV10's orbitals, without self-consistency. There is no vibrational energy, substrate or electrode. The cell has 24 cation sites, 4 in each layer, so the dopants aren't dilute. At each depth the learned potential PET-MAD, with an electrostatic term of ours, searched their sites and surroundings, from the undoped film's r²SCAN+rVV10 structure. The dopants stay in the named layers of cations, or for an anion beside them, and anything that only balances their charge may lie about a layer further. The middle is only 2 layers under a face's, so it isn't the bulk. It is both central layers, which dopants may share, so the sign of the vacuum's step there can depend on which the search took. A dopant may also take a Zr's place, and that Zr then takes a nearby Hf's in its layer. r²SCAN+rVV10 relaxed the lowest few, with every atom free and steps from PET-MAD, and the other functionals' values are single points on the lowest that keeps the phase, or failing that the lowest. For the solution energy the undoped film takes up 2 cations of bixbyite Y2O3 and gives off 2 cations of monoclinic HfO2. By our own mark, a doped film keeps its phase if the bonds of the half of its cations that lie furthest from the dopants are, as vectors, within 0.16 Å of the undoped film's on average.", "known_errors": ["r²SCAN+rVV10's segregation energies, against 4 estimated from annealed surfaces (Y in ZrO2 and Al2O3, Ca in MgO and Mg in Al2O3): 143% off on average (our mark is 50%), and 3 are too large in size; 4 of 4 have the right sign. This missed our marks. Their trends across dopants, and the solution energies, are unchecked.", "The crystals' ionisation energies in HSE06, one-shot or self-consistent, against 9 from photoemission on oxides and GaN: 7% off on average (our mark is 10%), and 3 are too large in size; the changes between them are 71% off (mark 50%), and 24 of 27 go the right way. This missed our marks.", "A search with twice the effort, from another seed, found a lower form, by over 0.05 eV a cell, in 3 of 35 of the dopants' depths that keep their phase. The largest gain was 1.05 eV a cell, or 70% of their mean solution energy.", "In PBEsol, Quantum ESPRESSO's energies for each area differ from VASP's by 1.1% on average, in 82 of our bare films.", "On average over the 306 of our bare Hf0.5Zr0.5O2 films that had both, one-shot HSE06 differs from self-consistent HSE06 by 0.2% in the energy for each area, +0.05 eV (+0.6%) in the ionisation energy and +0.13 eV (+2.4%) in the gap.", "A dopant's own empty level may be further off. One-shot gaps are wider than self-consistent ones by 10% in TiO2, 32% in CeO2, and within 5% of them in our other compounds that had both.", "A doped film often has several nearly tied forms, and which is lowest can change the vacuum's step by 1 eV, or as much as its whole size."], "doubts": ["Some of these results are doubtful; see the notes after them."], "thickness_at_the_crystal's_density_nm": 1.57, "segregation_energy_eV_per_Y": {"about": "The film's energy with the dopants there, over that with them in its middle.", "in the top layer": {"r²SCAN+rVV10": -0.515, "r²SCAN": -0.434, "PBEsol": -0.434, "LDA": -0.527, "one-shot HSE06": -0.378, "methods_agree_on_the_sign": "yes"}, "in the second layer": {"r²SCAN+rVV10": -0.447, "r²SCAN": -0.453, "PBEsol": -0.495, "LDA": -0.465, "one-shot HSE06": -0.507, "methods_agree_on_the_sign": "yes"}}, "about_the_edges": "Against the vacuum beside each face. The film's own edges are its last filled and first empty levels, wherever in the film they lie.", "the_undoped_film's_own_edges_eV": {"r²SCAN+rVV10": {"top": {"ionisation_energy": 7.39, "electron_affinity": 3.5}, "bottom": {"ionisation_energy": 7.58, "electron_affinity": 3.69}, "gap": 3.89}, "one-shot HSE06": {"top": {"ionisation_energy": 8.16, "electron_affinity": 3.04}, "bottom": {"ionisation_energy": 8.35, "electron_affinity": 3.23}, "gap": 5.12}}, "about_the_sites": "Coordinations are Hoppe's effective ones, with their weighted bond lengths, and charges are Bader's. A vacancy's place is the undoped film's O site that is left over when the others are paired with the doped film's anions. Those often move so that two or more sites share the vacancy, and another of them, a few Å away, could then as well have been given.", "with_the_dopants": {"in the top layer": {"search": "PET-MAD relaxed 807 starts, of which 105 left the phase, and r²SCAN+rVV10 relaxed 4. Of PET-MAD's starts, 11 came from the forms that like dopants or hosts take. The others ended -0.39 (out of the phase), +0.03 and +0.08 eV from this one.", "r²SCAN+rVV10_change_in_the_bonds_far_from_them_A": 0.02, "that_change_in_each_layer_from_the_top_A": [0.8, 0.4, 0.14, 0.04, 0.02, 0.01], "solution_energy_eV_per_Y": {"r²SCAN+rVV10": 0.108, "r²SCAN": 0.19, "PBEsol": 0.082, "LDA": -0.083, "one-shot HSE06": 0.209, "methods_agree_on_the_sign": "no"}, "change_from_the_undoped_film_in_the_top's_vacuum_over_the_bottom's_eV": {"r²SCAN+rVV10": -1.22, "r²SCAN": -1.22, "PBEsol": -1.17, "LDA": -1.16}, "the_film's_own_edges_eV": {"r²SCAN+rVV10": {"top": {"ionisation_energy": 6.18, "electron_affinity": 2.2}, "bottom": {"ionisation_energy": 7.59, "electron_affinity": 3.61}, "gap": 3.98}, "one-shot HSE06": {"top": {"ionisation_energy": 6.95, "electron_affinity": 1.98}, "bottom": {"ionisation_energy": 8.36, "electron_affinity": 3.39}, "gap": 4.97}}, "r²SCAN+rVV10_sites": [{"what": "Y", "depth_under_the_top_layer_A": -0.06, "coordination": 4.9, "bond_A": 2.201, "bader_charge_e": 2.21}, {"what": "Y", "depth_under_the_top_layer_A": -0.25, "distances_to_those_before_A": [3.79], "coordination": 4.3, "bond_A": 2.206, "bader_charge_e": 2.2}, {"what": "O vacancy", "depth_under_the_top_layer_A": -1.09, "distances_to_those_before_A": [2.42, 2.53]}]}, "in the second layer": {"search": "PET-MAD relaxed 809 starts, of which 104 left the phase, and r²SCAN+rVV10 relaxed 5. Of PET-MAD's starts, 13 came from the forms that like dopants or hosts take. The others ended +0.71 (out of the phase), +0.75, +0.83 and +0.86 eV from this one.", "r²SCAN+rVV10_change_in_the_bonds_far_from_them_A": 0.02, "that_change_in_each_layer_from_the_top_A": [0.99, 0.53, 0.1, 0.03, 0.01, 0.01], "solution_energy_eV_per_Y": {"r²SCAN+rVV10": 0.177, "r²SCAN": 0.171, "PBEsol": 0.02, "LDA": -0.021, "one-shot HSE06": 0.08, "methods_agree_on_the_sign": "too close to tell"}, "change_from_the_undoped_film_in_the_top's_vacuum_over_the_bottom's_eV": {"r²SCAN+rVV10": -0.02, "r²SCAN": -0.02, "PBEsol": -0.02, "LDA": -0.02}, "the_film's_own_edges_eV": {"r²SCAN+rVV10": {"top": {"ionisation_energy": 7.37, "electron_affinity": 3.36}, "bottom": {"ionisation_energy": 7.59, "electron_affinity": 3.58}, "gap": 4.01}, "one-shot HSE06": {"top": {"ionisation_energy": 8.14, "electron_affinity": 2.93}, "bottom": {"ionisation_energy": 8.36, "electron_affinity": 3.14}, "gap": 5.21}}, "r²SCAN+rVV10_sites": [{"what": "Y", "depth_under_the_top_layer_A": 2.39, "coordination": 6.6, "bond_A": 2.296, "bader_charge_e": 2.28}, {"what": "Y", "depth_under_the_top_layer_A": 2.61, "distances_to_those_before_A": [4.79], "coordination": 5.5, "bond_A": 2.264, "bader_charge_e": 2.23}, {"what": "O vacancy", "depth_under_the_top_layer_A": 1.09, "distances_to_those_before_A": [4.2, 2.42]}]}, "in the middle": {"search": "PET-MAD relaxed 870 starts, of which 400 left the phase, and r²SCAN+rVV10 relaxed 4. Of PET-MAD's starts, 14 came from the forms that like dopants or hosts take. The others ended -0.16 (out of the phase), +0.07 and +0.12 eV from this one.", "r²SCAN+rVV10_change_in_the_bonds_far_from_them_A": 0.13, "that_change_in_each_layer_from_the_top_A": [0.01, 0.03, 0.11, 0.37, 0.42, 0.36], "solution_energy_eV_per_Y": {"r²SCAN+rVV10": 0.623, "r²SCAN": 0.624, "PBEsol": 0.515, "LDA": 0.444, "one-shot HSE06": 0.586, "methods_agree_on_the_sign": "yes"}, "change_from_the_undoped_film_in_the_top's_vacuum_over_the_bottom's_eV": {"r²SCAN+rVV10": 0.44, "r²SCAN": 0.44, "PBEsol": 0.4, "LDA": 0.39}, "the_film's_own_edges_eV": {"r²SCAN+rVV10": {"top": {"ionisation_energy": 7.65, "electron_affinity": 3.62}, "bottom": {"ionisation_energy": 7.41, "electron_affinity": 3.37}, "gap": 4.03}, "one-shot HSE06": {"top": {"ionisation_energy": 8.42, "electron_affinity": 3.17}, "bottom": {"ionisation_energy": 8.17, "electron_affinity": 2.92}, "gap": 5.25}}, "r²SCAN+rVV10_sites": [{"what": "Y", "depth_under_the_top_layer_A": 7.87, "coordination": 6.3, "bond_A": 2.241, "bader_charge_e": 2.22}, {"what": "Y", "depth_under_the_top_layer_A": 7.87, "distances_to_those_before_A": [3.7], "coordination": 5.6, "bond_A": 2.222, "bader_charge_e": 2.2}, {"what": "O vacancy", "depth_under_the_top_layer_A": 9.08, "distances_to_those_before_A": [2.37, 2.09]}]}}, "r²SCAN+rVV10_structure_with_the_dopants_in_the_top_layer": {"cell_A": [[5.039, 0.0, 0.0], [0.0, 10.123, 0.0], [0.0, 0.0, 29.4]], "fractional_positions": {"O": "0.9249 0.2628 0.7617; 0.2096 0.7706 0.7532; 0.6629 0.5745 0.7460; 0.8659 0.0054 0.7046; 0.1216 0.4635 0.6987; 0.4980 0.2545 0.6899; 0.5398 0.7544 0.6716; 0.3891 0.0040 0.6713; 0.0276 0.7287 0.6674; 0.9855 0.2451 0.6657; 0.5716 0.4949 0.6627; 0.9990 0.0160 0.6076; 0.0669 0.5213 0.6069; 0.5249 0.2328 0.5981; 0.4804 0.7378 0.5867; 0.4923 0.9840 0.5834; 0.5298 0.4884 0.5786; 0.9863 0.7571 0.5745; 0.0487 0.2799 0.5725; 0.9198 0.0301 0.5183; 0.9220 0.5244 0.5160; 0.4460 0.2283 0.5062; 0.4348 0.7308 0.5015; 0.4448 0.9812 0.4927; 0.4469 0.4809 0.4922; 0.9138 0.7778 0.4799; 0.9187 0.2750 0.4798; 0.0295 0.0280 0.4276; 0.0329 0.5286 0.4268; 0.5064 0.2314 0.4161; 0.5119 0.7314 0.4140; 0.5034 0.9824 0.4018; 0.5060 0.4825 0.4018; 0.0347 0.2759 0.3895; 0.0365 0.7754 0.3889; 0.9299 0.0223 0.3367; 0.9307 0.5219 0.3362; 0.4574 0.2305 0.3278; 0.4559 0.7309 0.3266; 0.4546 0.4817 0.3077; 0.4550 0.9812 0.3076; 0.9359 0.2642 0.2996; 0.9350 0.7643 0.2992; 0.9738 0.9961 0.2440; 0.9736 0.4957 0.2437; 0.4694 0.2282 0.2390; 0.4694 0.7277 0.2383", "Y": "0.8156 0.8107 0.7293; 0.1858 0.1360 0.7227", "Zr": "0.7758 0.3865 0.7190; 0.3280 0.6264 0.7122; 0.2761 0.3655 0.6338; 0.2498 0.8649 0.6286; 0.7225 0.3509 0.5397; 0.7015 0.8601 0.5368; 0.2386 0.3563 0.4489; 0.2399 0.8551 0.4477; 0.7172 0.3577 0.3587; 0.7155 0.8571 0.3584; 0.2301 0.3574 0.2692; 0.2313 0.8568 0.2690", "Hf": "0.7043 0.1044 0.6452; 0.7509 0.6332 0.6238; 0.2322 0.1112 0.5517; 0.2455 0.6008 0.5463; 0.7095 0.1061 0.4593; 0.7111 0.6055 0.4584; 0.2374 0.1082 0.3688; 0.2406 0.6075 0.3680; 0.7164 0.1121 0.2767; 0.7160 0.6123 0.2762"}}, "notes_on_the_results": {"doubts": ["The film with the dopants in the top layer is only metastable. Another, in which the bonds far from them change by 0.45 Å, lies 0.39 eV a cell lower in r²SCAN+rVV10. No barrier towards the lower film was calculated, so this one may only rest on a shoulder on the way there.", "With the host's own atoms put back, the film with the dopants in the second layer relaxes in PET-MAD to 1.64 eV over the undoped film, so its values probably include a lasting rearrangement of the host.", "The film with the dopants in the middle is only metastable. Another, in which the bonds far from them change by 0.29 Å, lies 0.16 eV a cell lower in r²SCAN+rVV10. No barrier towards the lower film was calculated, so this one may only rest on a shoulder on the way there.", "With the dopants in the middle, the bonds of a face's layer change by 0.36 Å, though the film passes our mark, so the values that count from it include that rearrangement.", "The undoped film may have such a lower form too, whether or not its own record has found one, so this doesn't show that the dopants cause it."]}, "run_times": ["a crystal's r²SCAN+rVV10 relaxation in VASP, with steps from PET-MAD, 2 runs (12 atoms): 281 to 473 s each on 16 vCPUs (AMD EPYC, Intel Xeon).", "a search of the faces with the learned potential PET-MAD, 4 runs (36 to 72 atoms): 195 to 496 s each on 16 vCPUs (AMD EPYC, Intel Xeon).", "a film's r²SCAN+rVV10 relaxation in VASP, with steps from PET-MAD, 17 runs (36 to 72 atoms): 497 to 1,571 s each on 16 vCPUs (AMD EPYC, Intel Xeon).", "a search of the dopants' sites with the learned potential PET-MAD, 12 runs (71 atoms): 284 to 708 s each on 32 vCPUs (AMD EPYC, Intel Xeon).", "a search of the dopants' sites with the learned potential PET-MAD, 8 runs (71 atoms): 25 to 141 s each on 8 vCPUs (AMD EPYC, Intel Xeon).", "a film's single points in VASP, in r²SCAN+rVV10, r²SCAN, PBEsol and the LDA, with Bader's charges by critic2, 4 runs (71 to 72 atoms): 913 to 1,783 s each on 16 vCPUs (AMD EPYC).", "a film's one-shot HSE06 single point in VASP, after one in r²SCAN+rVV10, 4 runs (71 to 72 atoms): 809 to 1,369 s each on 16 vCPUs (AMD EPYC, Intel Xeon).", "a crystal's single points in VASP, in r²SCAN+rVV10, r²SCAN, PBEsol and the LDA, with Bader's charges by critic2 (24 atoms): 302 s on 8 vCPUs (AMD EPYC).", "a crystal's one-shot HSE06 single point in VASP, after one in r²SCAN+rVV10, 2 runs (24 to 40 atoms): 170 to 751 s each on 16 vCPUs (AMD EPYC).", "a crystal's r²SCAN+rVV10 relaxation in VASP, with steps from PET-MAD (40 atoms): 1,171 s on 32 vCPUs (AMD EPYC).", "a crystal's single points in VASP, in r²SCAN+rVV10, r²SCAN, PBEsol and the LDA, with Bader's charges by critic2 (40 atoms): 1,337 s on 32 vCPUs (AMD EPYC).", "a crystal's single points in VASP, in r²SCAN+rVV10, r²SCAN, PBEsol and the LDA, with Bader's charges by critic2 (12 atoms): 176 s on 16 vCPUs (AMD EPYC).", "a crystal's one-shot HSE06 single point in VASP, after one in r²SCAN+rVV10 (12 atoms): 135 s on 8 vCPUs (AMD EPYC)."]}